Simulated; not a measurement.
{"formula": "AgMg2InSe4", "space_group": "Cm", "property": "point defect", "of": {"defect": "N on Se's site", "site": ["Se", "2a", 0.1876, 0, 0.2022]}, "method": {"name": "r²SCAN+rVV10 supercell at one k-point, searched from several starting structures in PBEsol, corrected for its size, and set against HSE06's band edges", "program": "VASP 6.6.1, with our DFT code for the band edges and the permittivity, and pydefect 0.10.1 for the correction", "known_error": "Twenty-four acceptors' levels were 0.26 eV from measured ones on average, and mostly too deep; formation energies were 0.5 eV off for Schottky and Frenkel pairs, nearly all in halides, and a like calculation of neutral oxygen vacancies was 0.8 eV off."}, "notes": ["Charges from +1 to −1 were calculated, in a supercell of 48 atoms whose images lie 10.1 Å apart. There, at one mean-value k-point, away from Γ, VASP relaxed twelve defect structures with PBEsol, and then, with r²SCAN+rVV10, the best at each charge that the defect held. A relaxation stops, often at its first step in the second functional, once it is predicted to gain under 4 meV more in the first or 8 meV in the second, and that gain is counted. One that runs out of steps may have up to 50 meV left. The size correction (after Kumagai and Oba) uses a static permittivity of 8.3 to 9.8 by axis. Of three sites it is on the one that is lowest at a charge of −1, by 0.02 and 0.42 eV in PBEsol. Its other charges were started only there, and on another site its levels may differ. Of the four sites that Se has, only three were calculated.", "N₂ is taken as no richer than at 1000 K and 1 bar, and all else is at 0 K.", "The remaining notes are on the crystal's structure and ground state.", "r²SCAN+rVV10 puts Cu's and Ag's filled d levels too high, so such a compound's gap is typically 0.6 to 1.1 eV too narrow, and can close."], "caution": "Some of these results are doubtful; see the notes after them.", "structure": {"cell": {"a": 15.444, "b": 4.238, "c": 7.34, "beta": 117.11}, "sites": [["Ag", "2a", 0, 0, 0], ["Mg", "2a", 0.2277, 0, 0.5757], ["Mg", "2a", 0.7388, 0, 0.0929], ["In", "2a", 0.4761, 0, 0.52], ["Se", "2a", 0.1876, 0, 0.2022], ["Se", "2a", 0.413, 0, 0.7843], ["Se", "2a", 0.6687, 0, 0.6945], ["Se", "2a", 0.9296, 0, 0.2799]], "relaxed_in": "r²SCAN+rVV10", "starting_structure": "a calculated one, made by putting other elements into a structure from the Materials Project or the Crystallography Open Database and relaxing it with the learned potential PET-OMat"}, "values": {"host_band_gap_eV": 1.16, "stable_charges": [0, -1], "transition_levels": [{"charges": "0/-1", "above_valence_band_eV": 0.12, "below_conduction_band_eV": 1.04, "kind": "probably a shallow acceptor"}], "formation_energy_with_fermi_level_at_valence_band_top_eV": {"0": 3.54, "-1": 3.66}, "formation_energy_with_fermi_level_in_mid_gap_eV": 3.08, "growth_for_these_energies": {"favours_the_defect": "most", "chemical_potentials_from_elements_at_0_K_eV": {"N": -1.03, "Se": -0.54}, "in_equilibrium_with": ["the phases into which the crystal would decompose, in its place", "elemental Ag", "N₂ gas at 1000 K and 1 bar", "solid MgSe from the Materials Project", "solid AgInSe₂ from the Materials Project", "solid MgIn₂Se₄ from the Materials Project"]}, "unpaired_electrons": {"0": 1, "-1": 0}}, "ground_state": {"method": "r²SCAN+rVV10", "program": "our DFT code", "energy_above_hull_meV_per_atom": 36, "magnetic_order": "none"}, "notes_on_the_results": {"notes": ["Aligned by the mean electrostatic potential, HSE06's valence-band top lies 0.41 eV below r²SCAN+rVV10's, and its conduction-band bottom 0.18 eV above r²SCAN+rVV10's, whose gap is 0.57 eV with the supercell's settings. Unless it is said below, a deep level stays put while those edges move, so its depth changes by that edge's shift.", "At a charge of 0 the hole has a wide orbital made of the band's own states, so that hole's energy is counted from the valence-band top, and moves with it from r²SCAN to HSE06.", "At a charge of −1, it has 3 Mg at 1.99 Å and 1 Ag at 2.17 Å, where Se had 3 Mg at 2.52 Å and 1 Ag at 2.58 Å. At a charge of 0, with one unpaired electron, it has 3 Mg at 1.99 Å and 1 Ag at 2.16 Å, where Se had 3 Mg at 2.52 Å and 1 Ag at 2.58 Å.", "These energies put the crystal 36 meV per atom above its competing phases of other formulas, so it is taken as level with them, which narrows the chemical potentials' range or fixes them.", "At a charge of −1 at least one starting structure didn't settle, or rearranged the whole cell, and is left out.", "With the Fermi level at the valence-band top, the formation energy is 4.38 eV at a charge of +1. By these runs that charge is never stable, and in a larger cell the defect may not keep it.", "The level (0/−1) is probably shallow, since nearly all of its depth is the correction for the cell's size. Only the nearest neighbours are listed, so longer bonds may be left out."]}, "run_times": {"this_property": ["Our DFT code, r²SCAN single point, 2 runs (8 atoms): 10 s (48 k-points) and 22 s (200 k-points) on 4 vCPUs (AMD EPYC).", "Our DFT code, r²SCAN single point with band energies (8 atoms, 120 k-points, bands at 146 k-points): 12 s on 16 vCPUs (AMD EPYC).", "Our DFT code, r²SCAN single point with band energies (8 atoms, 120 k-points, bands at 21 k-points): 20 s on 4 vCPUs (AMD EPYC).", "Our DFT code, HSE06 single point with band energies (8 atoms, 80 k-points, bands at 1 k-point): 86 s on 16 vCPUs (AMD EPYC).", "Our DFT code, r²SCAN single point with band energies (8 atoms, 108 k-points, bands at 4 k-points): 17 s on 4 vCPUs (AMD EPYC).", "Our DFT code, r²SCAN DFPT Γ-point phonons, permittivity and Born charges with their ground state (8 atoms, 200 k-points, further k-points of its own for the field's response): 2.0 min on 16 vCPUs (AMD EPYC).", "pydefect, finite-size charge corrections, 15 runs: 2 to 4 s each on 4 vCPUs (AMD EPYC), summing to 38 s.", "Its runs, timed or not, include those on the perfect crystal, and any on an element, but not those behind its hull of competing phases."]}}